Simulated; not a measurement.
{"formula": "HfTiO4", "space_group": "P2/c", "property": "surface energy and band edges", "of": {"face": "(0 1 0)", "termination": "2 O, with Ti at 0.68 Å beneath it as cut"}, "method": {"name": "r²SCAN on a slab, with HSE06 for the band edges that are marked so", "program": "dft", "known_error": "In our tests on ten faces, ionisation energies were on average 0.4 eV off in HSE06 and 0.8 in r²SCAN, and up to 1.1 and 1.7 too low (MgO), and seven faces' affinities 0.3 and 0.4 eV off on average, and up to 0.9 and 1.2; the surface energy is untested."}, "notes": ["The band edges are the crystal's own, and leave out the face's states in the gap.", "The cut breaks 16.4 Hf–O (2.35 Å) and 16.4 Ti–O (2.13 Å) bonds per nm², for the two new faces together.", "The slab is bare and stoichiometric. A learned potential (PET-OMat) chose its cut and starting positions, from which r²SCAN relaxed it, with its middle held. A reconstruction may have been missed.", "The values leave out spin–orbit coupling.", "The remaining notes are on the crystal's structure and ground state.", "In a wide-gap oxide of Ti, V, Nb, Ta, Mo or W, the gap in r²SCAN is typically 0 to 15% below the measured edge of absorption, by our tests."], "structure": {"cell": {"a": 4.884, "b": 5.163, "c": 5.021, "beta": 97}, "sites": [["Hf", "2e", 0, 0.2369, 0.25], ["Ti", "2f", 0.5, 0.6971, 0.25], ["O", "4g", 0.2377, 0.0764, 0.5902], ["O", "4g", 0.2544, 0.4355, 0.9944]], "relaxed_in": "r²SCAN", "starting_structure": "a calculated one from the Alexandria database", "slab": {"atoms": 36, "thickness_A": 15.5, "surface_cell": {"a": 4.88, "b": 5.02, "gamma": 97.0}}}, "values": {"surface_energy_J_per_m2": 2.03, "ionisation_energy_eV": 7.79, "electron_affinity_eV": 4.26, "ionisation_energy_hse06_eV": 8.54, "electron_affinity_hse06_eV": 3.71, "gap_at_face_eV": 2.79, "filled_surface_states_above_valence_top_eV": 0.75, "tensile_surface_stress_averaged_over_directions_N_per_m": 4.6, "outer_atoms_move_out_from_slab_middle_A": {"O": -0.06}}, "ground_state": {"method": "r²SCAN", "program": "dft", "energy_above_hull_meV_per_atom": 17, "magnetic_order": "none"}, "notes_on_the_results": {"notes": ["Another cut of this face gives 0.78 J/m²."]}, "run_times": {"this_property": ["The learned potential PET-OMat, first guess at the structure, which DFT may not use (12 atoms): 12 s on 4 vCPUs (AMD EPYC).", "The learned potential PET-OMat, screening and relaxations of candidate slabs, 4 runs (at most 128 atoms): from 43 s (1 face) to 6.0 min (12 faces) on 16 vCPUs, summing to 10 min.", "r²SCAN relaxation in a fixed cell, 7 runs (cell with vacuum): from 12 s (24 atoms, 16 k-points, 8 steps) to 43 s (72 atoms, 12 k-points, 7 steps) on 16 vCPUs (AMD EPYC), summing to 3.1 min.", "r²SCAN single point, 7 runs: from 8 s (12 atoms, 100 k-points) to 21 s (24 atoms, 20 k-points, cell with vacuum) on 4 vCPUs (AMD EPYC), summing to 98 s.", "r²SCAN single point, 6 runs (cell with vacuum): from 13 s (48 atoms, 6 k-points) to 43 s (72 atoms, 16 k-points) on 16 vCPUs (AMD EPYC), summing to 2.0 min.", "r²SCAN single point with band energies, 3 runs (cell with vacuum): from 31 s (36 atoms, 20 k-points, bands at 38 k-points) to 73 s (72 atoms, 16 k-points, bands at 29 k-points) on 16 vCPUs (AMD EPYC), summing to 2.3 min.", "r²SCAN single point with band energies, 2 runs (12 atoms, bands at 1 k-point): 7 s (40 k-points) and 8 s (60 k-points) on 4 vCPUs (AMD EPYC).", "HSE06 single point with band energies (12 atoms, 40 k-points, bands at 5 k-points): 14 s on 16 vCPUs (AMD EPYC).", "HSE06 single point, 3 runs (cell with vacuum): from 92 s (24 atoms, 9 k-points) to 7.6 min (48 atoms, 6 k-points) on 16 vCPUs (AMD EPYC), summing to 11 min.", "Together these used 7.9 vCPU-hours.", "These runs were for 4 cuts of its faces together."]}}